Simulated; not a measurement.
{"formula": "Ba5Eu", "space_group": "Cmmm", "property": "plasma frequency and Fermi velocity", "method": {"name": "r²SCAN", "program": "The DFT code and BoltzTraP2 26.3.1", "known_error": "In our tests on 28 metals, its plasma frequencies missed the measured ones by 13% in the median and were mostly too high, most of all in the magnets Fe and FeSn, at 1.7 and 2.6 times the measured."}, "notes": ["BoltzTraP2 interpolated the bands from 112 irreducible k-points. The sums over the Fermi surface are at 300 K, without spin–orbit coupling. The plasma frequency is Drude's, unscreened. All electrons are taken to have one mean free path λ, which isn't calculated. Correlations that make electrons heavier are left out.", "These are the figures of the magnetic order that is given, and can change much with that order.", "The remaining notes are on the crystal's structure and ground state.", "r²SCAN puts Eu's filled 4f levels too high, which narrows the gap of a compound of divalent Eu or closes it, and its volume can be 5% too small.", "r²SCAN can choose the wrong magnetic order in a metal."], "values": {"plasma_frequency_eV": 1.68, "rms_fermi_velocity_1e5_m_per_s": 2.95, "resistivity_times_mean_free_path_1e-16_ohm_m2": 56.2, "lowest_plasma_frequency_eV": 1.27, "highest_plasma_frequency_eV": 2.0, "resistivity_times_mean_free_path_along_best_axis_1e-16_ohm_m2": 38.4, "resistivity_times_mean_free_path_along_worst_axis_1e-16_ohm_m2": 90.8, "spin_polarisation_of_current_percent": -13}, "structure": {"cell": {"a": 7.09, "b": 21.711, "c": 4.912}, "sites": [["Ba", "2a", 0, 0, 0], ["Ba", "4i", 0, 0.3494, 0], ["Ba", "4j", 0, 0.1726, 0.5], ["Eu", "2c", 0.5, 0, 0.5]], "relaxed_in": "r²SCAN", "starting_structure": "a calculated one from the Alexandria database"}, "ground_state": {"method": "r²SCAN", "program": "dft", "energy_above_hull_meV_per_atom": 0, "magnetic_order": "ferromagnetic"}, "notes_on_the_results": {"notes": ["The plasma frequency is 2.00 eV along c, 1.68 along a and 1.27 along b, with a root mean square of 1.68.", "The resistivity times λ is 38.4 × 10⁻¹⁶ Ω m² along c, 61.0 along a and 90.8 along b, with a harmonic mean of 56.2.", "The mean plasma frequency is 1.11 eV for the majority spin and 1.26 eV for the minority spin, which add in squares. In these sums the two spins have 0.41 and 0.37 states per eV and atom, with root-mean-square velocities of 2.68 and 3.22 × 10⁵ m/s. With one relaxation time, the current's spin polarisation is 13%, in favour of the minority spin."]}, "run_times": {"this_property": ["r²SCAN single point with band energies, 3 runs (6 atoms, 240 k-points, spin-polarised): from 44 s (bands at 112 k-points) to 3.2 min (bands at 320 k-points) on 16 vCPUs (Intel Xeon), summing to 4.7 min.", "BoltzTraP2, band interpolation and Boltzmann transport, 2 runs (6 atoms, 17 bands): 5 s (51 irreducible k-points) and 5 s (112 irreducible k-points) on 4 vCPUs (AMD EPYC).", "Together these used 75 vCPU-minutes."]}}